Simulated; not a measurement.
{"formula": "C8H5BF3IO4", "space_group": "P-1", "property": "electric field gradients and quadrupole couplings", "method": {"name": "r²SCAN+rVV10", "program": "dft", "known_error": "In our tests on 74 crystals, 83 quadrupole couplings of various elements lay typically 10% from the measured ones, and within 25% four times in five, though small ones can be far off."}, "notes": ["The gradients are for atoms at rest. Vzz is the tensor's principal value of largest size. A coupling is the size of eQVzz/h, for the isotope's tabulated quadrupole moment Q (Stone, IAEA, INDC(NDS)-0833, 2021). A site's number counts its element's sites in the structure's order.", "Spin–orbit coupling is left out, which can move the gradients at and beside I. In our tests it moved some heavy elements' by next to nothing, and Bi's in Bi₂Se₃ by over half.", "Our tests had no ²H. Where water or a CH₃, NH₃ or NH₄ group turns, a measured coupling is an average, and can be far smaller.", "The remaining notes are on the crystal's structure and ground state.", "In a crystal of molecules, the gap in r²SCAN+rVV10 was typically 35 to 45% narrower than by G₀W₀ in our tests."], "caution": "Some of these results are doubtful; see the notes after them.", "values": {"sites": {"C1": {"Vzz_1e21_V_per_m2": 2.73, "asymmetry": 0.35}, "C2": {"Vzz_1e21_V_per_m2": -3.52, "asymmetry": 0.59}, "C3": {"Vzz_1e21_V_per_m2": 3.18, "asymmetry": 0.75}, "C4": {"Vzz_1e21_V_per_m2": -3.94, "asymmetry": 0.01}, "C5": {"Vzz_1e21_V_per_m2": 3.11, "asymmetry": 0.38}, "C6": {"Vzz_1e21_V_per_m2": 3.33, "asymmetry": 0.14}, "C7": {"Vzz_1e21_V_per_m2": 3.46, "asymmetry": 0.16}, "C8": {"Vzz_1e21_V_per_m2": 3.21, "asymmetry": 0.06}, "H1": {"Vzz_1e21_V_per_m2": 3.74, "asymmetry": 0.06, "isotope": "2H", "quadrupole_coupling_size_MHz": 0.258, "highest_NQR_line_MHz": 0.198}, "H2": {"Vzz_1e21_V_per_m2": 2.86, "asymmetry": 0.05, "isotope": "2H", "quadrupole_coupling_size_MHz": 0.197, "highest_NQR_line_MHz": 0.151}, "H3": {"Vzz_1e21_V_per_m2": 2.88, "asymmetry": 0.05, "isotope": "2H", "quadrupole_coupling_size_MHz": 0.199, "highest_NQR_line_MHz": 0.152}, "H4": {"Vzz_1e21_V_per_m2": 2.79, "asymmetry": 0.06, "isotope": "2H", "quadrupole_coupling_size_MHz": 0.193, "highest_NQR_line_MHz": 0.147}, "H5": {"Vzz_1e21_V_per_m2": 2.76, "asymmetry": 0.05, "isotope": "2H", "quadrupole_coupling_size_MHz": 0.191, "highest_NQR_line_MHz": 0.145}, "B": {"Vzz_1e21_V_per_m2": 2.91, "asymmetry": 0.41, "isotope": "11B", "quadrupole_coupling_size_MHz": 2.85, "highest_NQR_line_MHz": 1.47}, "O1": {"Vzz_1e21_V_per_m2": 11.1, "asymmetry": 0.23, "isotope": "17O", "quadrupole_coupling_size_MHz": 6.88, "highest_NQR_line_MHz": 2.04}, "O2": {"Vzz_1e21_V_per_m2": -13.9, "asymmetry": 0.23, "isotope": "17O", "quadrupole_coupling_size_MHz": 8.58, "highest_NQR_line_MHz": 2.55}, "O3": {"Vzz_1e21_V_per_m2": 10.3, "asymmetry": 0.35, "isotope": "17O", "quadrupole_coupling_size_MHz": 6.35, "highest_NQR_line_MHz": 1.86}, "O4": {"Vzz_1e21_V_per_m2": 10.2, "asymmetry": 0.3, "isotope": "17O", "quadrupole_coupling_size_MHz": 6.3, "highest_NQR_line_MHz": 1.86}, "I": {"Vzz_1e21_V_per_m2": -146, "asymmetry": 0.85, "Vzz_axis": "at 90° to its shortest bond (to O)", "isotope": "127I", "quadrupole_coupling_size_MHz": 2430, "highest_NQR_line_MHz": 659}, "F1": {"Vzz_1e21_V_per_m2": 27.4, "asymmetry": 0.04}, "F2": {"Vzz_1e21_V_per_m2": 27.4, "asymmetry": 0.03}, "F3": {"Vzz_1e21_V_per_m2": 27.6, "asymmetry": 0.02}}}, "structure": {"cell": {"a": 5.37, "b": 7.142, "c": 13.536, "alpha": 89.67, "beta": 88.5, "gamma": 107.39}, "sites": [["C", "2i", 0.0363, 0.2093, 0.1951], ["C", "2i", 0.0426, 0.804, 0.7064], ["C", "2i", 0.1059, 0.3015, 0.3688], ["C", "2i", 0.1874, 0.7907, 0.0772], ["C", "2i", 0.2643, 0.829, 0.1866], ["C", "2i", 0.284, 0.336, 0.1714], ["C", "2i", 0.351, 0.4296, 0.3417], ["C", "2i", 0.4406, 0.4459, 0.2439], ["H", "2i", 0.0182, 0.3069, 0.619], ["H", "2i", 0.0854, 0.8758, 0.861], ["H", "2i", 0.3537, 0.3471, 0.0952], ["H", "2i", 0.367, 0.4569, 0.7761], ["H", "2i", 0.4738, 0.5126, 0.3985], ["B", "2i", 0.0134, 0.7403, 0.5245], ["O", "2i", 0.1111, 0.3487, 0.5561], ["O", "2i", 0.0984, 0.7716, 0.2527], ["O", "2i", 0.2524, 0.8798, 0.5169], ["O", "2i", 0.4942, 0.0748, 0.8064], ["I", "2i", 0.4019, 0.9929, 0.6493], ["F", "2i", 0.0638, 0.3112, 0.9302], ["F", "2i", 0.2282, 0.9618, 0.0282], ["F", "2i", 0.3311, 0.691, 0.0313]], "relaxed_in": "r²SCAN+rVV10", "starting_structure": "a measured one from the Crystallography Open Database"}, "ground_state": {"method": "r²SCAN+rVV10", "program": "dft", "energy_above_hull_meV_per_atom": 388, "magnetic_order": "none"}, "notes_on_the_results": {"notes": ["By Löwdin's projections, I's p orbital along the axis of Vzz holds 1.94 electrons, and the two across it 1.00 each on average. These counts move charge from anions to cations, so they compare only between sites with like neighbours, and to about 0.03 electron. In our tests such counts followed large changes of a gradient, but not always those of about 10%.", "Where the asymmetry is near 1, Vzz's sign and axis say little.", "The remaining notes are on the crystal's structure and ground state.", "The crystal's relaxation moved far from the starting structure.", "Its volume ends 8% smaller and its cell's b ends 10% shorter than in the measured structure from which it began. The calculation leaves out thermal and zero-point expansion."]}, "run_times": {"this_property": ["r²SCAN+rVV10 single point with electric field gradients (44 atoms, 96 k-points): 30 s on 16 vCPUs (AMD EPYC).", "r²SCAN+rVV10 single point (44 atoms, 96 k-points): 46 s on 16 vCPUs (AMD EPYC).", "Together these used 20 vCPU-minutes."]}}